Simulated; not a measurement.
{"material": "Er on In₂AsP(001)", "family": "semiconductors under one contact", "design": {"semiconductor": "In2AsP", "face": "(001)", "contact": "Er"}, "name": "Er on In₂AsP(001)", "semiconductor": "In2AsP", "semiconductor_face": "(001)", "contact": "Er", "contact_structure": "hcp", "contact_space_group": "P6_3/mmc", "spin": "none, so any magnetic order is left out", "terminating_element": null, "segregated_element": null, "method": "Periodic cells of alternating semiconductor and contact, each with two interfaces and its own orientation of the contact, which takes the strain. The learned potential PET-MAD chose each cell's endings and arrangement. Our DFT code then relaxed all but the semiconductor's middle in r²SCAN (PAW, 480 eV). A barrier joins r²SCAN's Fermi level to the bulk's HSE06 band edges through the electrostatic potential in that middle, with spin–orbit coupling in the valence edge. It and the interface energy are means of the cell's two interfaces. The interface energy is against the bulk semiconductor and the strained contact, whose strain energy is the learned potential's, at the chemical potentials given, which are in the middle of any range that is left free, and against the pure element for any added atoms. That with no reservoir has each cell at the potentials that favour it least, of those that the two crystals allow with the difference between the two mixed elements held as given. A relaxation has settled once its forces are under 0.12 eV/Å and the next step promises under 0.03 eV, or once they are under 0.35 eV/Å and two steps have gained under 0.03 eV.", "check_against_measurements": {"summary": "The calculated electron barriers were compared with 84 published values, for cleanly laid metals and a few silicides on 16 semiconductors, and their difference between two semiconductors under one contact was 0.42 eV off (root mean square), or 0.38 eV without two partly finished cases. Diamond, SiC, GaN and ZnO were then set aside, as their barriers had been 0.6 to 1.2 eV off in separate checks of changing the contact, and on the other eleven it was 0.30 eV off, against 0.58 eV for predicting none, with barriers that were 0.16 eV too low on average, and nearly 0.4 eV on ZnS, ZnTe and CdTe. The difference between two contacts on one III–V crystal was worse than predicting none, and so was that between two nitrides or other such compounds on Si or Ge. On Ge, counting a later comparison, six of the seven contacts that were calculated under 0.35 eV measure 0.49 to 0.60. The ordered alloys, InAs, GaSb, AlSb, AlP, BP, BAs, BeTe, CdSe, the polar faces of CdS, compound contacts on any of these but Si and Ge, hole barriers, interface energies and the effect of changing the face are unchecked.", "properties": {"electron barrier": {"bar": "missed, with an error in a change of 0.42 eV, against a bar of 0.40 and 1.50 for predicting no change, once two partly finished cases are counted", "least_change_taken_as_resolved": "0.45 eV"}}, "failed": {"a barrier's change between two contacts on one III–V crystal": "an error in a change of 0.22 eV, against a bar of 0.40 and 0.17 for predicting no change", "a barrier's change between two nitrides or other such compounds on Si or Ge": "an error in a change of 0.36 eV, against a bar of 0.40 and 0.26 for predicting no change"}}, "known_limit": "Where our DFT code holds a lanthanide's 4f shell in the core, it uses pslibrary's PAW files with an added f projector. That projector was set by agreement with VASP, so a repeat in VASP isn't wholly independent.", "notes": ["arsenic's chemical potential is against its layers as r²SCAN relaxed them, which lie much further apart than in grey arsenic", "the 4f electrons of Er are held in the core, as for a trivalent atom", "every interface is clean and at 0 K; the search lets the outer 3 to 4 Å of each crystal mix, which for a reactive metal can take up most or all of the contact, as that may be only 11 Å thick", "the search is short and can miss the lowest arrangement, and the barriers have no image lowering or band bending", "the k-mesh is shifted to leave out the zone's centre, so states at a band's very edge aren't sampled; a negative barrier means that the Fermi level lies in the band, and its size is rough", "VASP supplied the band edges' small steps from the k-mesh to the true extrema, and the spin–orbit shift", "the learned potential was given Y in place of Er", "the two mixed elements' chemical potentials differ as the energies of formation of InAs and InP do, or as nearly as the contact allows", "In₂AsP is an ordered crystal, which stands for the alloy with equal parts"], "caution": "Some of these results are doubtful; see the notes after them.", "electron_barrier_eV": -0.51, "hole_barrier_eV": 1.26, "hse06_band_gap_eV": 0.75, "interface_energy_J_per_m2": -2.7, "interface_energy_with_no_reservoir_J_per_m2": -2.48, "values_are": "means over the cells", "cells_without_a_result": 0, "barrier_standard_error_eV": 0.14, "barrier_standard_error_is": "from the 0.14 eV by which such a contact's cells usually scatter", "chemical_potentials_against_the_elements_eV": {"In": -0.37, "As": -0.39, "P": -0.37, "Er": 0.0}, "cells": [{"contact_face": "(0001)", "contact_strains_percent": [0.6, -3.2], "area_angstrom2": 54.1, "formula": "As15Er31In26P15", "electron_barrier_eV": -0.51, "hole_barrier_eV": 1.26, "interface_energy_J_per_m2": -2.7, "rough_electron_barriers_at_the_semiconductors_upper_and_lower_faces_from_the_field_in_its_middle_eV": [-0.42, -0.6], "k_mesh": [6, 4, 1], "largest_force_eV_per_angstrom": 0.062, "relaxation_settled": true, "thickest_mixed_layer_angstrom": 4.9, "contact_atoms": 31, "contact_atoms_over_3.6_angstrom_from_the_semiconductors": 10, "structure_from_the_learned_potential": {"lattice_angstrom": [[4.247, 4.248, 0.0], [-8.495, 4.248, 0.0], [-2.918, 1.896, 44.253]], "species": ["Er", "Er", "Er", "Er", "Er", "P", "In", "P", "P", "Er", "Er", "Er", "In", "Er", "Er", "As", "As", "As", "In", "In", "In", "P", "P", "P", "In", "In", "In", "As", "As", "As", "In", "In", "In", "P", "P", "P", "In", "In", "In", "As", "As", "As", "In", "In", "In", "P", "P", "P", "In", "In", "In", "As", "As", "As", "In", "In", "In", "P", "P", "P", "Er", "Er", "In", "Er", "In", "In", "Er", "Er", "Er", "As", "As", "As", "Er", "Er", "Er", "Er", "Er", "Er", "Er", "Er", "Er", "Er", "Er", "Er", "Er", "Er", "Er"], "cartesian_positions_angstrom": [[1.31, 3.093, -17.35], [-1.225, 5.743, -17.077], [-3.89, 7.966, -16.792], [-4.76, 4.788, -16.625], [-2.021, 2.354, -16.394], [0.456, 1.607, -15.199], [0.302, 4.376, -14.813], [-4.404, 2.848, -14.515], [-4.344, 6.622, -14.004], [-2.486, 4.704, -13.7], [-6.392, 4.462, -13.465], [2.912, 4.681, -13.387], [0.108, 2.895, -12.287], [-4.152, 2.115, -11.644], [-4.236, 6.454, -11.181], [-2.121, 4.388, -10.786], [-6.222, 4.117, -10.649], [2.078, 4.221, -10.668], [-2.08, 6.33, -8.855], [-6.47, 6.324, -8.952], [-2.071, 2.155, -9.014], [-4.247, 2.124, -7.501], [-4.247, 6.372, -7.501], [0.0, 2.124, -7.501], [-4.247, 4.248, -6.048], [0.0, 0.0, -6.048], [0.0, 4.248, -6.048], [-6.371, 4.248, -4.501], [2.124, 4.248, -4.501], [-2.124, 4.248, -4.501], [-2.124, 6.372, -2.952], [-6.371, 6.372, -2.952], [-2.124, 2.124, -2.952], [-4.247, 2.124, -1.5], [-4.247, 6.372, -1.5], [0.0, 2.124, -1.5], [-4.247, 4.248, -0.047], [0.0, 0.0, -0.047], [0.0, 4.248, -0.047], [-6.371, 4.248, 1.5], [2.124, 4.248, 1.5], [-2.124, 4.248, 1.5], [-2.124, 6.372, 3.048], [-6.371, 6.372, 3.048], [-2.124, 2.124, 3.048], [-4.247, 2.124, 4.501], [-4.247, 6.372, 4.501], [0.0, 2.124, 4.501], [-4.247, 4.248, 5.954], [0.0, 0.0, 5.954], [0.0, 4.248, 5.954], [-6.371, 4.248, 7.501], [2.124, 4.248, 7.501], [-2.124, 4.248, 7.501], [-2.132, 6.42, 9.07], [-6.409, 6.289, 9.062], [-2.172, 2.152, 8.98], [-4.261, 6.339, 10.681], [-4.14, 2.109, 10.724], [-0.12, 2.258, 10.724], [2.197, 4.17, 11.43], [-1.883, 4.42, 11.69], [-5.362, 4.261, 12.227], [0.338, 1.719, 13.344], [-3.846, 6.733, 13.469], [-3.501, 1.893, 13.568], [-1.753, 4.243, 15.299], [-5.782, 4.011, 15.36], [2.484, 3.958, 15.431], [0.443, 1.945, 16.164], [0.29, 6.127, 16.36], [-3.866, 6.005, 16.378], [-5.846, 6.008, 18.476], [0.236, 4.151, 18.463], [-3.28, 3.597, 18.511], [-2.182, 6.73, 18.543], [-0.671, 0.848, 18.617], [-2.648, 1.493, 21.425], [0.805, 2.288, 21.486], [-5.16, 4.056, 21.489], [-1.735, 4.832, 21.484], [-4.322, 7.384, 21.458], [0.31, 4.227, 24.344], [-0.663, 0.969, 24.391], [-2.364, 6.878, 24.263], [-3.275, 3.386, 24.432], [-5.729, 5.948, 24.584]]}, "structure_relaxed_in_r2scan": {"lattice_angstrom": [[4.247, 4.248, 0.0], [-8.495, 4.248, 0.0], [-3.024, 1.855, 43.738]], "species": ["Er", "Er", "Er", "Er", "Er", "P", "In", "P", "P", "Er", "Er", "Er", "In", "Er", "Er", "As", "As", "As", "In", "In", "In", "P", "P", "P", "In", "In", "In", "As", "As", "As", "In", "In", "In", "P", "P", "P", "In", "In", "In", "As", "As", "As", "In", "In", "In", "P", "P", "P", "In", "In", "In", "As", "As", "As", "In", "In", "In", "P", "P", "P", "Er", "Er", "In", "Er", "In", "In", "Er", "Er", "Er", "As", "As", "As", "Er", "Er", "Er", "Er", "Er", "Er", "Er", "Er", "Er", "Er", "Er", "Er", "Er", "Er", "Er"], "cartesian_positions_angstrom": [[1.328, 3.036, -17.129], [-1.221, 5.726, -16.93], [-3.804, 7.936, -16.672], [-4.719, 4.786, -16.551], [-2.111, 2.35, -16.284], [0.29, 1.58, -15.102], [0.245, 4.331, -14.675], [-4.458, 2.864, -14.487], [-4.401, 6.59, -13.972], [-2.534, 4.721, -13.71], [-6.424, 4.467, -13.527], [2.864, 4.618, -13.359], [-0.023, 2.837, -12.136], [-4.163, 2.097, -11.729], [-4.204, 6.453, -11.201], [-2.14, 4.393, -10.88], [-6.181, 4.114, -10.751], [2.069, 4.234, -10.671], [-2.073, 6.344, -8.892], [-6.469, 6.295, -9.004], [-2.075, 2.187, -9.054], [-4.247, 2.124, -7.501], [-4.247, 6.372, -7.501], [0.0, 2.124, -7.501], [-4.247, 4.248, -6.048], [0.0, 0.0, -6.048], [0.0, 4.248, -6.048], [-6.371, 4.248, -4.501], [2.124, 4.248, -4.501], [-2.124, 4.248, -4.501], [-2.124, 6.372, -2.952], [-6.371, 6.372, -2.952], [-2.124, 2.124, -2.952], [-4.247, 2.124, -1.5], [-4.247, 6.372, -1.5], [0.0, 2.124, -1.5], [-4.247, 4.248, -0.047], [0.0, 0.0, -0.047], [0.0, 4.248, -0.047], [-6.371, 4.248, 1.5], [2.124, 4.248, 1.5], [-2.124, 4.248, 1.5], [-2.124, 6.372, 3.048], [-6.371, 6.372, 3.048], [-2.124, 2.124, 3.048], [-4.247, 2.124, 4.501], [-4.247, 6.372, 4.501], [0.0, 2.124, 4.501], [-4.247, 4.248, 5.954], [0.0, 0.0, 5.954], [0.0, 4.248, 5.954], [-6.371, 4.248, 7.501], [2.124, 4.248, 7.501], [-2.124, 4.248, 7.501], [-2.086, 6.432, 9.156], [-6.454, 6.298, 9.123], [-2.139, 2.137, 9.006], [-4.221, 6.324, 10.752], [-4.053, 2.032, 10.747], [-0.194, 2.227, 10.783], [2.29, 4.098, 11.468], [-1.901, 4.407, 11.723], [-5.394, 4.362, 12.273], [0.255, 1.768, 13.399], [-3.704, 6.843, 13.455], [-3.364, 1.898, 13.537], [-1.802, 4.284, 15.278], [-5.828, 4.044, 15.356], [2.485, 3.901, 15.373], [0.408, 2.003, 16.195], [0.165, 6.176, 16.338], [-3.9, 5.986, 16.372], [-5.85, 6.03, 18.433], [0.223, 4.182, 18.376], [-3.29, 3.575, 18.48], [-2.242, 6.724, 18.547], [-0.679, 0.814, 18.581], [-2.664, 1.474, 21.3], [0.788, 2.292, 21.363], [-5.166, 4.051, 21.346], [-1.75, 4.825, 21.429], [-4.345, 7.359, 21.375], [0.292, 4.235, 24.106], [-0.664, 0.985, 24.128], [-2.364, 6.905, 24.062], [-3.301, 3.393, 24.138], [-5.744, 5.964, 24.288]]}}], "notes_on_the_results": {"notes": ["in cell 1 the two interfaces together are rich in the semiconductor's anions, as the search could choose among a face's endings and add atoms; a real contact with fewer to draw on could have another barrier", "at electron barriers under 0.10 eV the Fermi level is inside r²SCAN's own conduction band, whose electrons may hold the barrier up", "in its cell the two crystals have mixed, so the interface isn't abrupt: the barrier there is that of the mixed layer found, and not of the contact's own crystal and face, and the interface energy includes the heat of that reaction, as far as this thin cell and short search let it go", "the search could add or remove atoms at the chemical potentials given, as if from a reservoir, and the interface energy includes what that gained; had the two crystals been their only source, with pure elements left over or the alloy's proportions shifted, the same cells would give −2.48 J/m², or less if those elements reacted in turn", "the learned potential has this contact's own cell up to 4% from r²SCAN's, so its choice of cells, and the strain energy that the interface energy rests on, are less sure", "along (001) this ordered alloy is a stack of pure planes, and the search tried only three of each face's four endings, so which parent compound's layer meets the contact, and a surplus of up to a plane, may come from that limit or from only a slight preference"]}, "run_times": ["structure search with the learned potential PET-MAD (87 atoms): 387 s on 16 vCPUs (AMD EPYC).", "r²SCAN relaxation in our DFT code (87 atoms): 230 s on 16 vCPUs (AMD EPYC).", "r²SCAN single point in our DFT code (87 atoms): 1,023 s on 16 vCPUs (Intel Xeon)."]}